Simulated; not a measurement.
{"material": "amorphous Zr₇₀B₁₈Si₁₂", "family": "amorphous metals", "design": {"base": "Zr", "second": "B", "second_percent": 18, "third": "Si", "third_percent": 12, "fourth": null, "fourth_percent": 0}, "nominal_atomic_percent": {"B": 18.0, "Si": 12.0, "Zr": 70.0}, "method": "One cell of this glass, which learned potentials quenched from the melt and DFT then relaxed. One cell's values scatter about the glass's. So fast a quench leaves more disorder than a real glass has, and the composition may really crystallise or unmix. VASP then calculated the cells in r²SCAN at one k-point, without spin. A cell counts as relaxed if no force is over 0.15 eV/Å. For the moduli, our DFT code relaxed the atoms of this cell further, to a tolerance of 0.01 eV/Å, in r²SCAN at one k-point, at VASP's volume and with spin treated as in VASP. No atom moved by more than 0.03 Å. Our DFT code then relaxed the atoms again under each of six strains, at ±1%. A cell gives no moduli if an atom then moves by over 0.15 Å. One k-point is coarse for a metal, so a finer mesh could move the moduli either way. The moduli are Voigt's averages, an upper bound. Neighbours are counted within the mean of their solid-angle shells (but within 0.4 Å of the sum of their covalent radii for a pair of B or P with B, Si, P or Ge), and their means are over the atoms. The mean bond length averages each kind of bond's median. The formation energy is from the elements' crystals and molecules, whose runs had their own cutoff and k-meshes, with no correction.", "check_against_measurements": {"summary": "Against measurements on amorphous metals, this method's mean error, and its root-mean-square error in a change, were: density 3% high and 9% (31 cases); Young's modulus 9% low and 17% (58 cases, and 2 with no value). Over amorphous materials of all sorts, they were 1% high and 2% for 50 bond lengths, and 1% high and 13% for 53 coordination numbers. No formation energy or thermal conductivity was compared. Magnetisations were compared almost only for alloys rich in Fe, Co and Ni. The spins start parallel, so a dilute alloy can keep a moment here and really be no ferromagnet, as Co₄₅Y₅₅ did, with 0.12 T. Moduli for which DFT relaxed the atoms under strain, as here, weren't compared with measurements. In those that were, a learned potential proposed how the atoms shift, which relaxes them less fully, and so gives stiffer values. So this record's method is probably further below measured moduli, on average, than that comparison shows.", "properties": {"density": {"bar": "missed, with an error in a change of 9%, against a bar of 5.5% and 80% for predicting no change", "least_change_taken_as_resolved": "10%"}, "Young's modulus": {"bar": "unchecked", "least_change_taken_as_resolved": "22%"}}}, "atoms_in_the_cell": {"B": 18, "Si": 12, "Zr": 70}, "density_g_per_cm3": 5.996, "youngs_modulus_gpa": 100.257, "mean_coordination": 11.52, "mean_bond_length_angstrom": 3.0, "formation_energy_ev_per_atom": -0.331, "bulk_modulus_gpa": 108.649, "shear_modulus_gpa": 37.237, "failures": [], "structure_from_the_learned_potential": {"cubic_cell_side_angstrom": 12.426, "positions_angstrom": {"B": [[4.981, 1.76, 5.159], [7.496, 0.292, 11.609], [11.66, 4.708, 0.11], [5.796, 3.934, 10.683], [11.189, 0.821, 4.727], [8.511, 4.884, 0.224], [11.318, 7.662, 11.635], [10.009, 5.381, 0.762], [10.008, 8.234, 10.711], [12.392, 0.609, 5.902], [12.094, 4.797, 9.391], [1.961, 12.008, 3.512], [4.461, 1.754, 6.798], [3.761, 3.323, 1.027], [9.453, 5.367, 8.28], [3.376, 8.444, 12.275], [3.03, 2.635, 7.304], [12.405, 3.774, 8.125]], "Si": [[1.211, 8.544, 2.545], [6.238, 8.62, 9.468], [8.486, 11.625, 0.721], [10.292, 6.771, 4.818], [12.305, 1.199, 0.734], [9.196, 10.467, 4.65], [5.129, 1.962, 1.855], [2.562, 1.49, 10.618], [6.286, 5.839, 4.821], [1.988, 9.717, 9.418], [4.806, 5.109, 9.182], [11.103, 0.549, 9.081]], "Zr": [[11.602, 4.606, 3.858], [1.209, 3.944, 1.31], [5.511, 9.645, 4.499], [8.777, 7.583, 8.616], [8.06, 2.981, 11.11], [7.65, 10.197, 7.357], [10.751, 8.87, 3.066], [8.072, 10.038, 11.045], [7.767, 1.731, 1.381], [9.975, 12.382, 6.522], [3.648, 9.602, 1.954], [5.273, 1.654, 11.649], [1.132, 8.892, 12.122], [4.812, 2.346, 8.998], [2.578, 10.003, 4.908], [10.132, 3.095, 8.677], [2.137, 4.732, 8.604], [10.104, 0.565, 11.632], [12.136, 8.074, 9.341], [10.276, 12.27, 2.636], [8.175, 0.494, 9.183], [5.785, 11.677, 0.838], [3.464, 3.406, 3.436], [10.684, 9.912, 0.082], [0.989, 1.688, 8.21], [10.259, 10.426, 9.23], [7.913, 8.017, 5.001], [12.408, 2.936, 10.921], [8.613, 5.49, 2.844], [7.159, 1.991, 6.646], [6.037, 4.393, 0.85], [0.603, 11.878, 10.782], [7.297, 0.056, 4.162], [8.603, 4.977, 6.051], [4.279, 12.4, 3.468], [3.594, 7.499, 10.096], [6.736, 6.196, 10.863], [10.198, 5.546, 10.742], [10.713, 9.004, 6.498], [3.138, 6.459, 1.166], [3.38, 10.926, 11.542], [11.818, 6.652, 1.427], [4.275, 9.588, 7.674], [1.581, 4.206, 5.776], [0.899, 5.981, 11.236], [3.136, 12.24, 8.508], [3.649, 6.806, 4.466], [2.462, 0.896, 5.644], [7.315, 4.367, 8.604], [5.379, 12.033, 6.513], [10.382, 3.136, 1.208], [2.642, 1.128, 0.953], [0.533, 11.03, 7.454], [0.537, 1.651, 3.419], [4.703, 4.109, 6.371], [11.396, 2.793, 6.134], [9.303, 2.401, 4.16], [5.674, 8.696, 12.252], [0.738, 11.186, 1.674], [5.76, 11.383, 9.848], [7.75, 9.667, 2.316], [11.534, 5.835, 7.238], [3.362, 4.14, 11.315], [2.244, 7.623, 7.238], [5.959, 7.111, 2.433], [6.487, 3.264, 3.872], [0.538, 7.338, 4.83], [12.247, 11.076, 4.566], [8.85, 7.449, 0.397], [5.763, 6.959, 7.366]]}}, "structure_relaxed_by_dft": {"cubic_cell_side_angstrom": 12.42, "positions_angstrom": {"B": [[5.072, 1.654, 5.168], [7.539, 0.31, 11.59], [11.67, 4.747, 0.121], [5.808, 3.953, 10.744], [11.186, 0.863, 4.681], [8.507, 4.942, 0.213], [11.317, 7.678, 11.595], [10.019, 5.41, 0.725], [9.966, 8.258, 10.724], [12.393, 0.664, 5.872], [12.16, 4.808, 9.351], [2.071, 12.073, 3.36], [4.475, 1.636, 6.791], [3.821, 3.217, 1.048], [9.333, 5.351, 8.348], [3.417, 8.583, 12.269], [3.053, 2.494, 7.294], [0.016, 3.792, 8.041]], "Si": [[1.047, 8.651, 2.552], [6.228, 8.638, 9.509], [8.507, 11.503, 0.702], [10.265, 6.735, 4.878], [12.305, 1.272, 0.721], [9.25, 10.516, 4.695], [5.199, 1.905, 1.861], [2.578, 1.485, 10.625], [6.169, 6.033, 4.893], [1.984, 9.751, 9.37], [4.794, 5.127, 9.281], [11.117, 0.572, 9.135]], "Zr": [[11.677, 4.69, 3.748], [1.293, 3.948, 1.268], [5.171, 9.075, 4.513], [8.762, 7.585, 8.571], [8.104, 2.934, 11.126], [7.735, 10.22, 7.433], [10.599, 8.8, 3.091], [8.114, 10.078, 10.91], [7.835, 1.629, 1.437], [10.049, 12.414, 6.533], [3.47, 9.731, 1.928], [5.318, 1.663, 11.653], [1.124, 8.913, 12.088], [4.769, 2.387, 9.003], [2.573, 10.032, 5.01], [10.114, 3.108, 8.596], [2.169, 4.727, 8.615], [10.12, 0.519, 11.668], [12.145, 8.074, 9.282], [10.227, 12.296, 2.661], [8.322, 0.446, 9.146], [5.792, 11.666, 0.699], [3.395, 3.11, 3.472], [10.69, 9.873, 0.125], [0.973, 1.685, 8.178], [10.316, 10.423, 9.194], [7.934, 8.105, 5.08], [12.387, 2.962, 10.91], [8.625, 5.487, 2.837], [7.142, 1.934, 6.646], [6.087, 4.348, 0.83], [0.647, 11.928, 10.786], [7.333, 0.096, 4.25], [8.468, 5.004, 6.077], [4.431, 12.273, 3.454], [3.587, 7.549, 10.125], [6.812, 6.218, 10.902], [10.237, 5.56, 10.714], [10.736, 9.001, 6.488], [3.071, 6.642, 1.144], [3.389, 10.987, 11.476], [11.836, 6.7, 1.389], [4.316, 9.567, 7.709], [1.535, 4.026, 5.802], [0.908, 6.004, 11.193], [3.164, 12.276, 8.439], [3.424, 6.356, 4.418], [2.474, 0.84, 5.587], [7.254, 4.305, 8.656], [5.345, 11.848, 6.388], [10.392, 3.17, 1.212], [2.65, 1.06, 1.014], [0.596, 11.009, 7.376], [0.494, 1.727, 3.383], [4.739, 4.035, 6.399], [11.332, 2.854, 6.065], [9.271, 2.456, 4.142], [5.717, 8.71, 12.28], [0.656, 11.24, 1.584], [5.778, 11.479, 9.773], [7.497, 9.824, 2.496], [11.477, 5.858, 7.275], [3.353, 4.118, 11.374], [2.319, 7.591, 7.234], [5.987, 7.022, 2.403], [6.414, 3.408, 3.903], [0.501, 7.422, 4.881], [12.289, 11.122, 4.477], [8.826, 7.517, 0.472], [5.718, 6.94, 7.44]]}}, "run_times": ["tight r²SCAN relaxation in our DFT code, 5 runs (100 atoms): 26 to 54 s each on 16 vCPUs (AMD EPYC, Intel Xeon).", "r²SCAN relaxations in our DFT code at a strain of each sign, 14 runs (100 atoms): 45 to 113 s each on 16 vCPUs (AMD EPYC, Intel Xeon)."]}